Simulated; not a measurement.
{"formula": "C15H16N4O2", "space_group": "Cc", "property": "spin–orbit splittings at the band edges", "method": {"name": "r²SCAN with spin–orbit coupling", "program": "dft", "known_error": "In our tests on 11 semiconductors with no atom heavier than tellurium, r²SCAN's split-off energies were typically 5% under the measured ones (in Carrier and Wei, arXiv:cond-mat/0403409), while its gaps are usually too narrow, and its spin splittings have had only one test against measurement (Sakano et al., arXiv:1205.3005)."}, "notes": ["The bands, and so the gap, were made self-consistent with spin–orbit coupling, with no atom moved.", "Coordinates of k are in the reciprocal axes of the conventional cell.", "The remaining notes are on the crystal's structure and ground state.", "In a crystal of molecules, the gap in r²SCAN+rVV10 was typically 35 to 45% narrower than by G₀W₀ in our tests."], "structure": {"cell": {"a": 16.092, "b": 9.723, "c": 9.62, "beta": 110.99}, "sites": [["C", "4a", 0, 0.0317, 0], ["C", "4a", 0.0183, 0.0978, 0.8863], ["C", "4a", 0.1087, 0.4284, 0.307], ["C", "4a", 0.1109, 0.3008, 0.3737], ["C", "4a", 0.1418, 0.4397, 0.1924], ["C", "4a", 0.1752, 0.323, 0.1479], ["C", "4a", 0.1762, 0.2006, 0.2233], ["C", "4a", 0.2174, 0.0747, 0.1851], ["C", "4a", 0.2731, 0.1568, 0.7675], ["C", "4a", 0.3742, 0.1409, 0.8157], ["C", "4a", 0.3729, 0.3219, 0.447], ["C", "4a", 0.4174, 0.0742, 0.9684], ["C", "4a", 0.4261, 0.4266, 0.5316], ["C", "4a", 0.4609, 0.299, 0.3075], ["C", "4a", 0.4793, 0.2282, 0.1827], ["H", "4a", 0.0425, 0.0505, 0.5629], ["H", "4a", 0.0753, 0.0701, 0.8578], ["H", "4a", 0.0818, 0.5176, 0.3438], ["H", "4a", 0.0855, 0.7128, 0.9635], ["H", "4a", 0.1414, 0.4612, 0.6406], ["H", "4a", 0.2018, 0.6752, 0.5592], ["H", "4a", 0.2137, 0.0144, 0.8721], ["H", "4a", 0.2456, 0.8078, 0.1521], ["H", "4a", 0.2558, 0.7679, 0.3368], ["H", "4a", 0.3147, 0.7134, 0.969], ["H", "4a", 0.3541, 0.1486, 0.1133], ["H", "4a", 0.3895, 0.0771, 0.7344], ["H", "4a", 0.386, 0.0253, 0.4691], ["H", "4a", 0.4037, 0.2424, 0.8151], ["H", "4a", 0.4096, 0.4738, 0.6205], ["H", "4a", 0.4877, 0.0554, 0.9902], ["O", "4a", 0.0528, 0.2607, 0.6697], ["O", "4a", 0.2392, 0.072, 0.0736], ["N", "4a", 0.145, 0.1889, 0.3341], ["N", "4a", 0.229, 0.0297, 0.7794], ["N", "4a", 0.3889, 0.2594, 0.3359], ["N", "4a", 0.4111, 0.1555, 0.0904]], "relaxed_in": "r²SCAN+rVV10", "starting_structure": "a measured one from the Crystallography Open Database"}, "values": {"r²SCAN_gap_without_the_coupling_eV": 3.49, "r²SCAN_gap_with_the_coupling_eV": 3.49, "valence_top_at": "near k = (0.67, 0.33, 0.25)", "conduction_bottom_at": "zone-boundary point k = (1, 0, 0)", "valence_spin_splitting_meV": 1, "conduction_spin_splitting_meV": 0, "conduction_spin_splitting_coefficient_α_eV_Å": "under 0.05"}, "ground_state": {"method": "r²SCAN+rVV10", "program": "dft", "energy_above_hull_meV_per_atom": 177, "magnetic_order": "none"}, "notes_on_the_results": {"notes": ["Without the coupling, neither edge is a threefold level that lies clear of the other bands, so no split-off energy is given.", "Spins at the valence edge: the band's two branches lie within 1 meV of each other. The edge lies 0.196 Å⁻¹ from the zone-boundary point k = (0.5, 0.5, −0.5), where time reversal makes them meet, and 9.6 meV higher than the band there. That is more than the splitting, so the edge has been moved by something else, and no linear coefficient describes it.", "Spins at the conduction edge: the band's two branches lie within 1 meV of each other. Near the zone-boundary point k = (1, 0, 0) they have no splitting that is linear in k, or one with a coefficient under 0.05 eV Å.", "The remaining notes are on the crystal's structure and ground state.", "Its volume ends 8% smaller than in the measured structure from which it began. The calculation leaves out thermal and zero-point expansion."]}, "run_times": {"this_property": ["r²SCAN single point, 2 runs (74 atoms): 20 s (18 k-points) and 36 s (60 k-points) on 16 vCPUs (Intel Xeon).", "r²SCAN single point with band energies, 2 runs (74 atoms, 18 k-points): 31 s (bands at 20 k-points) and 35 s (bands at 46 k-points) on 16 vCPUs (Intel Xeon).", "r²SCAN+SOC single point with band energies (74 atoms, 18 k-points, with a search for the band edges over many further k-points): 4.0 min on 16 vCPUs (Intel Xeon).", "Together these used 97 vCPU-minutes."]}}